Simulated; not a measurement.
{"formula": "CaTiWO6", "space_group": "P-31c", "property": "Bader charges", "method": {"name": "r²SCAN, with Bader's analysis of the density", "program": "our DFT code", "known_error": "In our tests on over 100 crystals, our DFT code's and VASP's mean charges of an element differed by 0.01 e in the median, and by about 0.3 e at most, in perchlorates, where our DFT code's match a calculation with all the electrons."}, "notes": ["A Bader charge is not an oxidation state: in a salt it's usually smaller, and in an alloy it also counts how the atoms share the space.", "Our own script averages the atoms' charges, and gives any maximum of the density on a bond between two like atoms of a non-metal or metalloid to those atoms.", "The values leave out spin–orbit coupling.", "The remaining notes are on the crystal's structure and ground state.", "In a wide-gap oxide of Ti, V, Nb, Ta, Mo or W, the gap in r²SCAN is typically 0 to 15% below the measured edge of absorption, by our tests."], "values": {"mean_charges_e": {"Ca": 1.68, "Ti": 2.34, "W": 3.15, "O": -1.2}, "mean_basin_volumes_Å3": {"Ca": 12.3, "Ti": 6.8, "W": 8.6, "O": 14.3}}, "structure": {"cell": {"a": 5.125, "c": 9.985}, "sites": [["Ca", "2b", 0, 0, 0], ["Ti", "2c", "1/3", "2/3", 0.25], ["W", "2d", "2/3", "1/3", 0.25], ["O", "12i", 0.0057, 0.3752, 0.6435]], "relaxed_in": "r²SCAN", "starting_structure": "a calculated one from the Alexandria database"}, "ground_state": {"method": "r²SCAN", "program": "our DFT code", "energy_above_hull_meV_per_atom": 52, "magnetic_order": "none"}, "run_times": {"this_property": ["Our DFT code, r²SCAN single point with Bader charges (18 atoms, 256 k-points): 15 s on 4 vCPUs (AMD EPYC)."]}}